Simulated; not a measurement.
{"formula": "CuZnTi(PO4)3", "space_group": "R3c", "property": "magnetic ground state among collinear orders", "method": {"name": "r²SCAN", "program": "dft", "known_error": "On insulators without a U in our tests, it told rightly whether a magnet has a net moment or is an antiferromagnet in 124 of 135, missed measured ordered moments by 0.4 μB on average, and gave an order to 9 of 22 that really have none. Its competing phases and elements may have used any of our builds. Put on one zero, their energies agreed within 0.13 meV per atom in nine of ten, but about one magnetic run in fifty ended in another state."}, "notes": ["The moments are spins alone, and a site's is that within a sphere whose radius is about 0.4 of its atom's shortest bond.", "A label such as O1 counts that element's sites, in the structure's order."], "caution": "Some of these results are doubtful; see the notes after them.", "values": {"magnetic_order": "antiferromagnetic", "kind_of_order_is_decided_in_this_method": true, "net_moment_μB_per_formula_unit": 0.0, "site_moments_μB": {"Cu": [1.08, -1.08], "O1": [0.1, -0.1], "O2": [0.06, -0.06]}, "list_of_orders": [{"order": "the ground state's order (spins opposed in all of the Cu–Cu pairs at 5.97 Å)", "energy_meV_per_magnetic_atom": -37}, {"order": "spins opposed in 2/3 of the Cu–Cu pairs at 5.97 Å", "energy_meV_per_magnetic_atom": -24}, {"order": "spins opposed in half of the Cu–Cu pairs at 5.97 Å", "energy_meV_per_magnetic_atom": -18.6}, {"order": "spins opposed in 1/3 of the Cu–Cu pairs at 5.97 Å", "energy_meV_per_magnetic_atom": -12.0}, {"order": "parallel spins", "energy_meV_per_magnetic_atom": 0}]}, "structure": {"cell": {"a": 8.504, "c": 20.391}, "sites": [["Cu", "6a", 0, 0, 0.0017], ["Zn", "6a", 0, 0, 0.142], ["Ti", "6a", 0, 0, 0.2876], ["P", "18b", 0.0408, 0.3722, 0.0624], ["O", "18b", 0.0179, 0.1811, 0.0683], ["O", "18b", 0.1336, 0.4684, 0.1248], ["O", "18b", 0.1477, 0.4754, 0.001], ["O", "18b", 0.1692, 0.4827, 0.3866]], "relaxed_in": "r²SCAN", "starting_structure": "a calculated one from the Materials Project"}, "ground_state": {"method": "r²SCAN", "program": "dft", "energy_above_hull_meV_per_atom": 62}, "notes_on_the_results": {"notes": ["By their coarse meshes of k-points, the list's energies can be several meV off.", "Spins are opposed in all of the Cu–Cu pairs at 5.97 Å and in none at 8.38 Å. The spins form alternating (101) layers, 3.5 Å apart.", "This is the lowest state found from six collinear starts. The list's distances and energies, per Cu, are from rougher runs with fewer k-points, on the structure relaxed from parallel spins. With the two compared states relaxed and with the full k-points, this state lies 46 meV per Cu below parallel spins. The list leaves out the state without moments, which lies at +601.", "Without a U, the gap in r²SCAN of a compound with moments on an open d shell can be several times too narrow."]}}